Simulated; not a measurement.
{"reaction": "AlH3(NMe3) → AlH2(NMe3) + H", "what": "Loss of H from trihydrido(trimethylamine)aluminium as a radical, in the gas", "ligands": {"NMe3": "trimethylamine"}, "about": "Each species is calculated as one uncharged molecule in vacuum, in its lowest form found, whatever its form in a real solid, liquid or vapour. Molecules are chosen to fill series, and some have never been made.", "method": {"program": "The DFT code, in Gaussian basis sets, with all electrons and scalar relativity (X2C).", "structures": "Shapes, conformers and spins were searched with the learned potential OrbMol-v2. The lowest few of each spin were then relaxed in PBE0-D3(BJ), which also gave the harmonic vibrations. That used x2c-TZVPPall on C and H, and the energies' basis on other atoms.", "energies": "Single points on those structures, each with a search for lower electronic states, in x2c-TZVPPall (quadruple zeta from K on) with added diffuse functions, and with no counterpoise correction. Open shells are unrestricted, and so is a singlet where that lowers it. Each species has the spin that is lowest in ωB97M-V, which is the main method. ωB97M(2) is a double hybrid.", "CCSD(T)": "On restricted Hartree–Fock orbitals, in x2c-TZVPPall, plus MP2's change on going to x2c-QZVPPall with added diffuse functions. Hf to Hg instead have cc-pwCVTZ-PP and cc-pwCVQZ-PP, with core potentials. The valence is correlated, with any shells just under it, and the rest is frozen. It isn't extrapolated to a complete basis.", "thermal_terms": "An ideal gas at 1 bar, of rigid rotors with PBE0-D3(BJ)'s unscaled harmonic vibrations. The entropy of modes under about 100 cm⁻¹ is damped by Grimme's formula. Only one conformer counts, so entropies and free energies of floppy molecules are rough. All the methods share these terms, and the spin–orbit shift.", "charges_and_bond_orders": "Intrinsic charges and spin populations come from the DFT code's own form of intrinsic atomic orbitals, and bond orders are Wiberg–Mayer indices in similar orbitals.", "spin_orbit_coupling": "Only degenerate radicals' first-order lowering is counted, from their PBE0 orbitals, or for a free atom from the DFT code's built-in PBE atom."}, "check_against_measurements": "This reaction counts as unchecked, as the check had too few cases like it. On 36 measured main-group bond enthalpies (nearly all to H, halogens or alkyls, and none of them to Ga or In), ωB97M-V is off by a mean of 10 kJ/mol (3.1%), and passes the marks that were set beforehand.", "check_of_the_search": "Of 139 random reactions that were searched again, with 2.5 times the effort and other random starts, 0 of 263 species and 2 of 32 saddles came out over 4 kJ/mol lower. The largest fall in a barrier was 41 kJ/mol (13%). The reaction enthalpies moved by a mean of 0.1 kJ/mol (0.04%). That leaves out 1 whose repeat hadn't ended.", "products_less_reactants": {"enthalpy_at_298_K_kJ_per_mol": {"ωB97M-V": 380.9, "PBE0-D3(BJ)": 349.4, "r²SCAN-D4": 352.9, "ωB97M(2)": 373.2, "CCSD(T)": 370.2}, "agreement": "The 5 values agree on its sign. They span 32 kJ/mol, or 8% of ωB97M-V's.", "its_parts_kJ_per_mol": {"ωB97M-V electronic energy": 396.0, "spin–orbit shift": 0.0, "PBE0-D3(BJ) zero-point energy": -20.5, "heating to 298 K": 5.5}, "PBE0-D3(BJ)_entropy_at_298_K_J_per_mol_K": 126, "ωB97M-V_Gibbs_energy_at_1_bar_kJ_per_mol": {"298 K": 343, "500 K": 317, "700 K": 291}, "D3(BJ)_dispersion's_part_of_PBE0's_value_kJ_per_mol": 2.3}, "the_broken_bond_in_PBE0-D3(BJ)": {"ligand": "H", "distances_Å": {"Al–H": 1.605}, "bond_order": 0.91, "relaxed_force_constant_N_per_m": 190, "ligand's_intrinsic_charge_e": -0.26, "ligand's_Bader_charge_e": -0.76, "electronic_energy_to_part_the_unrelaxed_fragments_kJ_per_mol": 364, "their_relaxation_afterwards_kJ_per_mol": {"the rest": -1, "the ligand": 0}}, "ceilings_on_the_rate": {"method": "A rough ceiling, as no path was searched: the equilibrium constant, times the rate at which the two products would rejoin if every collision of hard spheres 5 Å across did so, and at most kT/h. A barrier to rejoining, a change of spin or the need to line up makes the real rate lower, perhaps by powers of ten. It's the forward rate alone, in the high-pressure limit, so a small molecule at a reactor's pressure can be far slower, and a surface far faster. The rates aren't checked against measurements, and an error of 10 kJ/mol changes one 8-fold at 300 °C. The methods share their entropies, whose error can be tenfold too, and isn't in the spread.", "200 °C": {"log10_of_the_rate_per_s": {"ωB97M-V": -24.8, "PBE0-D3(BJ)": -21.4, "r²SCAN-D4": -21.7, "ωB97M(2)": -24.0, "CCSD(T)": -23.7}, "spread_across_methods_in_powers_of_ten": 3.5, "in_ωB97M-V": {"set_by": "the products' parting", "ΔH_kJ_per_mol": 383, "log10_of_the_prefactor_of_exp(−ΔH/RT)_per_s": 17.4}}, "300 °C": {"log10_of_the_rate_per_s": {"ωB97M-V": -17.5, "PBE0-D3(BJ)": -14.6, "r²SCAN-D4": -14.9, "ωB97M(2)": -16.8, "CCSD(T)": -16.5}, "spread_across_methods_in_powers_of_ten": 2.9, "in_ωB97M-V": {"set_by": "the products' parting", "ΔH_kJ_per_mol": 384, "log10_of_the_prefactor_of_exp(−ΔH/RT)_per_s": 17.5}}, "400 °C": {"log10_of_the_rate_per_s": {"ωB97M-V": -12.3, "PBE0-D3(BJ)": -9.9, "r²SCAN-D4": -10.2, "ωB97M(2)": -11.7, "CCSD(T)": -11.5}, "spread_across_methods_in_powers_of_ten": 2.5, "in_ωB97M-V": {"set_by": "the products' parting", "ΔH_kJ_per_mol": 384, "log10_of_the_prefactor_of_exp(−ΔH/RT)_per_s": 17.5}}}, "species": [{"species": "AlH3(NMe3)", "name": "trihydrido(trimethylamine)aluminium", "formula": "C3H12AlN", "spin": "singlet", "starts_relaxed": {"by the learned potential": 32, "by DFT, until clearly higher": 1}, "in_PBE0-D3(BJ)": {"bonds_to_the_centre": [{"ligand": "H", "count": 3, "distances_Å": {"Al–H": 1.604}, "bond_order": 0.91, "relaxed_force_constant_N_per_m": 191, "ligand's_intrinsic_charge_e": -0.26}, {"ligand": "NMe3", "count": 1, "distances_Å": {"Al–N": 2.051}, "bond_order": 0.41, "relaxed_force_constant_N_per_m": 120, "ligand's_intrinsic_charge_e": 0.27}], "angles_degrees": {"H–Al–H": [117], "H–Al–N": [100]}, "centre's_charge_e": {"intrinsic": 0.51, "Bader": 2.27}, "dipole_moment_D": 5.13, "highest_filled_level_eV": -7.35, "orbital_gap_eV": 6.91, "zero_point_energy_kJ_per_mol": 377.9, "entropy_at_298_K_J_per_mol_K": 344, "strongest_harmonic_infrared_bands_[cm⁻¹,km/mol]": [[761, 884], [1500, 46], [1825, 623], [1844, 48], [3034, 98]], "atoms_Å": "Al 0.000 0.000 0.000; H -0.174 0.945 -1.284; H 1.366 -0.833 0.115; H -1.328 -0.677 0.594; C -0.821 2.321 1.496; N 0.338 1.425 1.436; C 0.528 0.757 2.728; C 1.543 2.181 1.077; H -0.963 2.790 0.523; H -0.671 3.095 2.257; H -1.710 1.741 1.739; H 0.712 1.493 3.518; H -0.365 0.181 2.967; H 1.376 0.077 2.659; H 1.395 2.650 0.105; H 1.751 2.952 1.827; H 2.389 1.498 1.013"}}, {"species": "AlH2(NMe3)", "name": "dihydrido(trimethylamine)aluminium", "formula": "C3H11AlN", "spin": "doublet", "⟨S²⟩_in_ωB97M-V": 0.751, "starts_relaxed": {"by the learned potential": 40, "by DFT, until clearly higher": 1}, "in_PBE0-D3(BJ)": {"bonds_to_the_centre": [{"ligand": "H", "count": 2, "distances_Å": {"Al–H": 1.611}, "bond_order": 0.91, "relaxed_force_constant_N_per_m": 182, "ligand's_intrinsic_charge_e": -0.25}, {"ligand": "NMe3", "count": 1, "distances_Å": {"Al–N": 2.074}, "bond_order": 0.42, "relaxed_force_constant_N_per_m": 107, "ligand's_intrinsic_charge_e": 0.26}], "angles_degrees": {"H–Al–H": [117], "H–Al–N": [98]}, "centre's_charge_e": {"intrinsic": 0.23, "Bader": 1.54}, "centre's_intrinsic_spin_population": 0.94, "dipole_moment_D": 5.14, "highest_filled_level_eV": -4.21, "orbital_gap_eV": 3.24, "zero_point_energy_kJ_per_mol": 357.3, "entropy_at_298_K_J_per_mol_K": 355, "strongest_harmonic_infrared_bands_[cm⁻¹,km/mol]": [[619, 214], [726, 176], [1784, 153], [1797, 360], [3032, 70]], "atoms_Å": "Al 0.000 0.000 0.000; H 0.584 -1.368 -0.620; H 0.598 0.481 1.417; C 2.479 1.088 -1.006; N 1.044 1.323 -1.208; C 0.692 1.083 -2.611; C 0.706 2.699 -0.829; H 2.723 1.246 0.043; H 3.072 1.769 -1.628; H 2.713 0.057 -1.269; H -0.377 1.246 -2.747; H 0.923 0.050 -2.866; H 1.250 1.757 -3.270; H 1.264 3.416 -1.440; H 0.948 2.849 0.223; H -0.363 2.858 -0.968"}}, {"species": "H", "name": "hydrogen atom", "formula": "H", "smiles": "[H]", "spin": "doublet", "⟨S²⟩_in_ωB97M-V": 0.75}], "run_times": ["search over shapes, conformers and spins, with the learned potential OrbMol-v2, 2 runs (16 to 17 atoms): 77 to 85 s each on 4 vCPUs (AMD EPYC).", "PBE0-D3(BJ) relaxations and vibrations, in the DFT code (17 atoms): 55 s on 8 vCPUs (AMD EPYC).", "single points in four functionals, with PBE0's charges and bond orders, in the DFT code (17 atoms): 51 s on 8 vCPUs (AMD EPYC).", "PBE0-D3(BJ) relaxations and vibrations, in the DFT code, 2 runs (1 to 16 atoms): 4 to 126 s each on 4 vCPUs (AMD EPYC, Intel Xeon).", "single points in four functionals, with PBE0's charges and bond orders, in the DFT code, 2 runs (1 to 16 atoms): 7 to 68 s each on 4 vCPUs (AMD EPYC, Intel Xeon).", "CCSD(T) in a triple-zeta basis, and MP2 in a quadruple-zeta one, in the DFT code, 2 runs (16 to 17 atoms): 55 to 237 s each on 16 vCPUs (AMD EPYC).", "CCSD(T) in a triple-zeta basis, and MP2 in a quadruple-zeta one, in the DFT code (1 atoms): 2 s on 4 vCPUs (AMD EPYC).", "PBE0-D3(BJ) single points of the two unrelaxed fragments, in the DFT code (16 atoms): 6 s on 4 vCPUs (AMD EPYC)."]}